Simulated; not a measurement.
{"formula": "Zn2GeF6", "space_group": "P-31m", "property": "dielectric response", "method": {"name": "r²SCAN perturbation theory, at 0 K", "program": "dft", "known_error": "In our tests against measurements, in r²SCAN, electronic permittivities of main-group and closed-shell compounds were typically 4% too high (65 crystals)."}, "notes": ["The indices and the reflectance, at normal incidence, hold well below the gap and above the vibrations, and the polarisability is by Clausius and Mossotti's relation.", "Tensors have x along a and y in the plane of a and b, and a Born tensor is that of the atom at its site's listed position, with a row for each direction of the field.", "The listed frequencies are harmonic, at Γ and transverse, with each degenerate set given once, and a negative one is imaginary. Stability away from Γ wasn't calculated.", "The remaining notes are on the crystal's structure and ground state.", "The gap of a halide in r²SCAN is typically 25 to 35% too narrow, by our tests."], "caution": "Some of these results are doubtful; see the notes after them.", "structure": {"cell": {"a": 5.279, "c": 4.768}, "sites": [["Zn", "2c", "1/3", "2/3", 0], ["Ge", "1b", 0, 0, 0.5], ["F", "6k", 0.351, 0, 0.2282]], "relaxed_in": "r²SCAN", "starting_structure": "a calculated one from the Alexandria database"}, "values": {"static_permittivity": null, "electronic_permittivity": 2.88, "ionic_permittivity": null, "refractive_index": 1.7, "principal_refractive_indices": [1.698, 1.698, 1.698], "birefringence": 0.0, "reflectance_below_the_gap": 0.067, "electronic_polarisability_Å3_per_formula_unit": 10.6, "static_permittivity_tensor": null, "electronic_permittivity_tensor": [[2.88, 0, 0], [0, 2.88, 0], [0, 0, 2.88]], "born_charges_e": [{"site": "Zn", "mean": 2.39, "tensor": [[2.45, 0, 0], [0, 2.45, 0], [0, 0, 2.28]]}, {"site": "Ge", "mean": 3.33, "tensor": [[3.28, 0, 0], [0, 3.28, 0], [0, 0, 3.44]]}, {"site": "F", "mean": -1.35, "tensor": [[-1.68, 0, 0.87], [0, -1.05, 0], [0.85, 0, -1.33]]}], "infrared_active_frequencies_cm-1": [-111, 34, 107, 175, 191, 268, 319], "permittivity_that_each_adds": null, "other_optical_frequencies_cm-1": [93, 144, 224, 227, 250, 334, 376, 403, 443], "highest_polar_longitudinal_frequency_cm-1": 458}, "ground_state": {"method": "r²SCAN", "program": "dft", "energy_above_hull_meV_per_atom": 108, "magnetic_order": "none"}, "notes_on_the_results": {"notes": ["The static permittivity is too unsure to count as a result. A vibration at Γ is imaginary, at 111i cm⁻¹, so in r²SCAN the crystal would distort, unless zero-point motion or heat holds it. The ions' response holds only at a minimum. Moving the atoms along the vibration at 111i cm⁻¹ would lower the space group to Cm or C2, or further, depending on how its components are combined. From the electrons and the real vibrations alone, the static permittivity would be 6.54 in the plane of a and b and 197 along c, with a mean of 70.1. That leaves out a polar vibration that came out imaginary or at zero, so a real crystal's value may be far higher for a field along that vibration's dipole.", "The lowest optical vibration's kinetic energy is 67% F and 33% Ge, and the highest one's 100% F.", "The structure's symmetry forbids piezoelectricity."]}, "run_times": {"this_property": ["r²SCAN DFPT Γ-point phonons, permittivity and Born charges with their ground state (9 atoms, 96 k-points, further k-points of its own for the field's response): 18 s on 16 vCPUs (Intel Xeon)."]}}